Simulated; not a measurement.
{"material": "amorphous Si₆₂Al₃₈ oxynitride with 56% N", "family": "silicate glasses and oxynitrides", "design": {"base": "Al", "second": "Si", "second_percent": 62, "third": null, "third_percent": 0, "fourth": null, "fourth_percent": 0, "nitrogen": 56}, "nominal_atomic_percent": {"Al": 15.74, "N": 32.8, "O": 25.77, "Si": 25.68}, "method": "One cell of this glass, which learned potentials quenched from the melt and DFT then relaxed. One cell's values scatter about the glass's. Springs kept the hot anions from pairing. So fast a quench leaves more disorder than a real glass has, and the composition may really crystallise or unmix. VASP then calculated the cells in r²SCAN+rVV10 at one k-point, without spin. A cell counts as relaxed if no force is over 0.15 eV/Å. A learned potential proposes how the ions follow a strain or a field, and directions in which it slides are pinned. That can leave one cell's modulus a fifth too high. The moduli are Voigt's averages, an upper bound. Neighbours are counted within 1.32 times the cation's usual distance to its three nearest anions, and their means are over the cations. The mean bond length averages each kind of bond's median. The formation energy is from the elements' crystals and molecules, whose runs had their own cutoff and k-meshes, with no correction. The electrons' responses are plain r²SCAN's. The spectrum is of independent electrons on a finer mesh, with the empty bands raised by HSE06's shift. Tauc's line is fitted where α is 30,000 to 200,000 per cm, and no gap is given where it ends well below the cells' lowest transitions. The index is at 633 nm, from ε∞ in a finite field, with that spectrum's dispersion.", "check_against_measurements": {"summary": "Against measurements on dense films and bulk glasses of oxides and oxynitrides, this method's mean error, and its root-mean-square error in a change, were: density 1% low and 5% (45 cases); Young's modulus 18% low and 21% (29 cases); index 1% high and 3% (34 cases); dielectric constant κ 3% low and 37% (76 cases); Tauc gap 13% low and 23% (31 cases, and 1 with no value). Over amorphous materials of all sorts, they were 1% high and 2% for 50 bond lengths, and 1% high and 13% for 53 coordination numbers. No formation energy or thermal conductivity was compared.", "properties": {"density": {"bar": "met", "least_change_taken_as_resolved": "12%"}, "Young's modulus": {"bar": "missed, with an error in a change of 21% (23% among films), against a bar of 11% and 64% for predicting no change", "least_change_taken_as_resolved": "26%"}, "refractive index": {"bar": "missed, with an error in a change of 4.1% among films, against a bar of 3.5% and 19% for predicting no change", "least_change_taken_as_resolved": "7%"}, "dielectric constant κ": {"bar": "missed, with an error in a change of 37% (45% among films), against a bar of 15% and 90% for predicting no change", "least_change_taken_as_resolved": "45%"}, "Tauc gap": {"bar": "missed, with an error in a change of 23%, against a bar of 9% and 39% for predicting no change", "least_change_taken_as_resolved": "26%"}, "mean bond length": {"bar": "missed, with an error in a change of 2.7% among films, against a bar of 2% and 22% for predicting no change", "least_change_taken_as_resolved": "4%"}, "mean coordination number": {"bar": "missed, with an error in a change of 13% (15% among films), against a bar of 10% and 69% for predicting no change", "least_change_taken_as_resolved": "17%"}}}, "atoms_in_the_cell": {"Al": 16, "N": 32, "O": 26, "Si": 25}, "density_g_per_cm3": 2.964, "youngs_modulus_gpa": 186.898, "mean_coordination": 4.268, "mean_bond_length_angstrom": 1.781, "formation_energy_ev_per_atom": -1.946, "bulk_modulus_gpa": 125.468, "shear_modulus_gpa": 74.656, "failures": [], "structure_from_the_learned_potential": {"cubic_cell_side_angstrom": 10.408, "positions_angstrom": {"Al": [[6.411, 5.39, 6.382], [9.163, 6.573, 2.245], [2.008, 9.751, 1.706], [7.257, 8.751, 0.078], [1.281, 0.458, 9.188], [3.939, 8.768, 10.219], [6.202, 8.13, 5.341], [8.647, 7.67, 7.481], [0.746, 6.563, 7.005], [8.925, 1.461, 7.8], [8.61, 1.201, 0.215], [1.293, 8.143, 4.148], [8.919, 3.526, 2.751], [10.12, 5.631, 9.626], [5.873, 7.492, 8.013], [4.727, 0.914, 0.745]], "N": [[3.744, 4.468, 8.799], [2.825, 9.247, 8.5], [3.61, 0.145, 5.851], [9.51, 5.947, 7.757], [3.07, 5.237, 1.693], [7.686, 0.881, 9.047], [8.231, 10.314, 3.54], [5.452, 10.197, 7.488], [2.56, 6.18, 6.771], [7.362, 7.167, 1.219], [2.061, 2.115, 8.897], [8.791, 9.141, 6.214], [5.644, 9.686, 10.219], [4.59, 7.967, 6.368], [7.654, 4.107, 6.329], [0.797, 4.227, 10.3], [8.044, 2.424, 1.494], [10.226, 8.25, 2.615], [1.526, 6.555, 9.129], [8.263, 1.401, 6.05], [1.043, 9.578, 5.338], [3.523, 3.053, 0.673], [0.239, 8.255, 7.698], [6.291, 10.015, 4.945], [0.982, 9.206, 10.281], [4.372, 7.017, 9.19], [9.722, 3.13, 8.104], [5.733, 1.083, 2.362], [8.779, 9.656, 0.876], [5.764, 4.914, 0.346], [4.951, 1.749, 9.456], [2.886, 7.061, 4.051]], "O": [[7.403, 2.931, 3.892], [2.538, 9.645, 3.392], [6.143, 5.622, 8.118], [8.418, 5.105, 9.998], [0.087, 0.425, 7.695], [10.018, 2.715, 3.828], [5.465, 3.668, 2.537], [10.065, 5.338, 3.183], [7.442, 8.046, 8.83], [5.861, 8.963, 2.461], [10.31, 1.495, 10.037], [10.241, 4.468, 5.827], [3.05, 8.015, 1.381], [3.229, 0.002, 0.661], [9.919, 6.925, 0.521], [2.041, 1.687, 4.409], [7.025, 7.315, 3.999], [7.07, 7.137, 6.544], [4.983, 5.614, 5.415], [1.75, 4.281, 4.278], [5.013, 6.537, 2.482], [0.47, 0.268, 2.199], [0.476, 6.786, 5.143], [5.71, 2.158, 5.746], [1.397, 2.952, 2.108], [8.02, 5.042, 2.168]], "Si": [[0.541, 2.893, 9.282], [6.333, 7.416, 2.554], [9.503, 9.898, 2.532], [3.898, 9.405, 7.136], [6.625, 2.516, 2.44], [4.518, 4.283, 1.392], [9.198, 4.383, 7.087], [0.477, 5.229, 4.581], [10.401, 9.554, 6.641], [5.256, 0.616, 5.97], [2.049, 3.972, 1.049], [1.198, 2.836, 3.692], [3.392, 6.756, 2.439], [7.289, 2.675, 5.533], [1.451, 8.235, 8.909], [6.502, 10.254, 3.186], [5.077, 5.391, 9.317], [10.139, 8.522, 0.775], [7.356, 5.443, 0.697], [2.301, 0.144, 4.75], [6.02, 0.509, 8.959], [2.952, 5.979, 8.424], [3.68, 6.61, 5.558], [3.581, 2.767, 9.367], [8.07, 10.33, 5.279]]}}, "structure_relaxed_by_dft": {"cubic_cell_side_angstrom": 10.382, "positions_angstrom": {"Al": [[6.406, 5.387, 6.343], [9.136, 6.556, 2.251], [1.999, 9.742, 1.701], [7.225, 8.733, 0.078], [1.312, 0.443, 9.173], [3.936, 8.773, 10.206], [6.18, 8.111, 5.322], [8.624, 7.644, 7.472], [0.732, 6.533, 6.983], [8.913, 1.446, 7.78], [8.594, 1.199, 0.216], [1.276, 8.128, 4.129], [8.897, 3.508, 2.748], [10.114, 5.612, 9.607], [5.855, 7.469, 7.978], [4.627, 1.053, 0.751]], "N": [[3.733, 4.465, 8.782], [2.804, 9.237, 8.491], [3.597, 0.148, 5.846], [9.477, 5.932, 7.748], [3.056, 5.22, 1.674], [7.68, 0.869, 9.026], [8.197, 10.301, 3.526], [5.439, 10.173, 7.475], [2.544, 6.159, 6.757], [7.352, 7.141, 1.21], [2.069, 2.105, 8.865], [8.76, 9.111, 6.199], [5.624, 9.667, 10.195], [4.572, 7.935, 6.362], [7.649, 4.106, 6.303], [0.812, 4.199, 10.275], [8.023, 2.415, 1.491], [10.187, 8.229, 2.615], [1.518, 6.532, 9.116], [8.239, 1.394, 6.041], [1.036, 9.552, 5.328], [3.55, 3.021, 0.675], [0.229, 8.228, 7.686], [6.257, 9.994, 4.927], [0.975, 9.177, 10.266], [4.364, 6.999, 9.163], [9.702, 3.115, 8.078], [5.685, 1.095, 2.355], [8.749, 9.636, 0.876], [5.762, 4.891, 0.338], [4.958, 1.767, 9.405], [2.866, 7.037, 4.034]], "O": [[7.388, 2.915, 3.883], [2.532, 9.625, 3.383], [6.132, 5.593, 8.079], [8.422, 5.062, 9.986], [0.091, 0.418, 7.68], [9.999, 2.715, 3.83], [5.457, 3.682, 2.55], [10.072, 5.332, 3.156], [7.418, 8.014, 8.816], [5.843, 8.931, 2.453], [10.296, 1.478, 10.011], [10.243, 4.469, 5.824], [3.039, 8.012, 1.372], [3.193, 0.041, 0.641], [9.897, 6.9, 0.524], [2.05, 1.685, 4.407], [7.002, 7.281, 3.991], [7.055, 7.125, 6.524], [4.967, 5.588, 5.388], [1.768, 4.274, 4.263], [4.996, 6.506, 2.45], [0.47, 0.273, 2.21], [0.468, 6.782, 5.133], [5.692, 2.167, 5.74], [1.419, 2.906, 2.102], [7.997, 5.027, 2.185]], "Si": [[0.545, 2.872, 9.252], [6.32, 7.385, 2.539], [9.473, 9.884, 2.528], [3.883, 9.381, 7.127], [6.603, 2.511, 2.434], [4.517, 4.29, 1.396], [9.182, 4.374, 7.074], [0.494, 5.225, 4.567], [10.367, 9.523, 6.629], [5.237, 0.626, 5.964], [2.054, 3.937, 1.047], [1.208, 2.827, 3.687], [3.375, 6.742, 2.424], [7.277, 2.673, 5.521], [1.436, 8.208, 8.895], [6.463, 10.237, 3.167], [5.077, 5.376, 9.286], [10.103, 8.496, 0.772], [7.351, 5.412, 0.698], [2.294, 0.14, 4.749], [6.014, 0.505, 8.954], [2.945, 5.972, 8.41], [3.661, 6.579, 5.54], [3.585, 2.771, 9.312], [8.04, 10.302, 5.267]]}}, "run_times": ["melt and quench on the learned potential PET-MAD-S 1.6 (with VASP's single points, to correct its pressure), 6 runs (99 to 104 atoms): 4,591 to 7,892 s each on 4 vCPUs (AMD EPYC).", "r²SCAN+rVV10 relaxation in VASP, 6 runs (99 to 104 atoms): 277 to 542 s each on 16 vCPUs (AMD EPYC).", "r²SCAN response to a field in VASP, 4 runs (99 to 104 atoms): 508 to 886 s each on 16 vCPUs (AMD EPYC, Intel Xeon).", "r²SCAN+rVV10 force constants in VASP, 4 runs (99 to 104 atoms): 396 to 541 s each on 16 vCPUs (AMD EPYC, Intel Xeon).", "r²SCAN+rVV10 elastic constants in VASP, 5 runs (99 to 104 atoms): 618 to 875 s each on 16 vCPUs (AMD EPYC, Intel Xeon).", "HSE06 levels in VASP, 4 runs (99 to 104 atoms): 76 to 135 s each on 16 vCPUs (AMD EPYC, Intel Xeon).", "r²SCAN optical spectrum in VASP, 4 runs (99 to 104 atoms): 381 to 486 s each on 16 vCPUs (AMD EPYC).", "r²SCAN+rVV10 elastic constants in VASP, with no result: 495 s on 16 vCPUs (AMD EPYC)."]}